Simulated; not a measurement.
{"step": "CHCHCHCHCCHC* + O* → CHCCHCHCCHC* + OH*", "face": "Ru(10-11)", "about": "Part of a network of reactions for the thermal atomic layer deposition of Ru on itself. The slab was cut from the crystal at rev-vdW-DF2's lattice (a = 2.711, c = 4.276 Å), and is 6.5 Å thick, with its lowest 50% of atoms held. In rev-vdW-DF2 its surface energy is 10% above that of the lowest face that was tried, (0001). In rev-vdW-DF2's tests of this slab with Cl, CO and an adatom, a finer k-mesh than the energies' moved an energy of adsorption by up to 0.02 eV (1.0%), a wider cell (where the site was the same) by 0.008 eV (0.4%), and more held layers by 0.09 eV (4.8%), where the percentages are of those energies' mean size.", "method": "Plane-wave PAW DFT in our DFT code. rev-vdW-DF2 made the structures and vibrations, from starts that learned potentials proposed, and r²SCAN+rVV10, optB88-vdW and RPBE are single points on those structures. optB88-vdW is close kin to rev-vdW-DF2, so their agreement shows little, and RPBE has no dispersion, so it binds large fragments too weakly. A star marks what is adsorbed. Each fragment is alone in its cell on a clean face, where a film that grows is crowded and rough. Energies are electronic, with no zero-point energy unless they say so. The slab is Ru56, with its lowest 28 atoms held, in a cell of 0.93 nm² by 22.5 Å, with a dipole correction. Its k-mesh is 2×2 shifted for structures and 3×3 for energies, which are extrapolated from a Gaussian smearing of 0.2 eV. Each energy had a search for lower electronic states. rev-vdW-DF2's also tested for a magnet, and the other methods have spin only where it found one. Wavenumbers are with the slab held still, so by the reduced mass the stretch of a bond to one of its atoms is too low, by up to about half where that atom is much the lighter. Reactants and products are each at their lowest found, and apart, from runs that aren't among those timed here. Atoms count as bonded within 1.22 times the sum of their covalent radii plus 0.1 Å, and hollows of different stacking aren't told apart.", "search": "The learned potential PET-MAD began 18 scans and 40 guesses with the bonds half made, and refined the lowest, which it also tried at 24 other places. Another learned potential climbed from 32 copies of the lowest tops. DFT tried 4 of the lowest paths, and a lower one may exist. Moves between sites and conformers are taken to be faster than the step. One calculator jumped between all these structures, which is the likely cause of any warning on its trajectory's energy.", "known_errors": ["Against 15 barriers of small molecules on Ru, Rh, Ir and NiAl, derived from measurements (three are those of functionals that match molecular beams, one of them RPBE), the mean absolute error was 0.41 eV (46% of the mean size) in rev-vdW-DF2, 0.50 (55%) in r²SCAN+rVV10, 0.35 (39%) in optB88-vdW and 0.16 (18%) in RPBE. On average rev-vdW-DF2 put the 7 from the gas 0.56 eV (77%) too low, the 5 splittings on the surface 0.29 eV (31%) too low and the 3 recombinations 0.28 eV (22%) too high. In rev-vdW-DF2, 29 differences between them of over 0.2 eV (0.87 on average) were 58% off, and 86% had the right sign. So rev-vdW-DF2 missed our pass mark (0.2 eV and 25%, with differences under 50% off and 85% right in sign). RPBE met it. Trends between faces are barely tested. No measured case had a halogen, a precursor or a large ligand, or was on Mo or a silicide.", "A random 162 steps were searched again on PET-MAD alone, about three times as hard and from another seed. In rev-vdW-DF2 its top was over 0.1 eV lower (about 14% of a typical barrier) in 24, and that much higher in 11. Only 10 of the lower ones were converged saddles that lead to the products, and those were at most 0.5 eV lower.", "As a test of the program alone, VASP made r²SCAN+rVV10 single points on the same structures for 1099 steps of smaller fragments without spin. Its barriers differed from our DFT code's by a mean 0.004 eV (0.6% of their mean size), and by at most 0.03."], "outcome": "The top is a saddle that was converged on DFT's forces, with a negative curvature along its mode. DFT relaxations from its two sides gave the structures before and after it. Those could stop at 0.05 eV/Å, so either may be a shelf and no true minimum.", "top_above_the_reactants_eV": {"rev-vdW-DF2": 1.39, "r²SCAN+rVV10": 1.48, "optB88-vdW": 1.43, "RPBE": 1.44, "range": "0.09 eV, 6% of their mean size (0.09 eV without RPBE)"}, "reaction_energy_eV": {"rev-vdW-DF2": 0.18, "r²SCAN+rVV10": 0.11, "optB88-vdW": 0.28, "RPBE": 0.23, "range": "0.17 eV, 85% of their mean size (0.17 eV without RPBE)", "signs": "agree"}, "rates": {"about": "By transition-state theory, at kT/h over the highest in free energy of the top and the two sides, with no tunnelling, diffusion or count of equivalent paths. Where two fragments meet, a constant is per site, and is to be multiplied by both coverages. The adsorbate's atoms vibrate harmonically on a rigid slab, with imaginary modes and those under 50 cm⁻¹ raised to that, which understates the entropy of what is loosely bound.", "°C": [200, 300, 400], "forward": {"rev-vdW-DF2_zero_point_change_to_the_top_eV": -0.16, "rev-vdW-DF2_prefactor_over_the_top_at_300_°C_per_s": "9.7e+12", "log10_rate_constant_per_s": {"rev-vdW-DF2": [-0.2, 2.2, 3.8], "r²SCAN+rVV10": [-1.2, 1.4, 3.2], "optB88-vdW": [-0.6, 1.8, 3.5], "RPBE": [-0.8, 1.7, 3.4], "range": [1.0, 0.8, 0.6], "range_without_RPBE": [1.0, 0.8, 0.6]}}, "backward": {"rev-vdW-DF2_zero_point_change_to_the_top_eV": -0.11, "rev-vdW-DF2_prefactor_over_the_top_at_300_°C_per_s": "2.9e+12", "log10_rate_constant_per_s": {"rev-vdW-DF2": [0.8, 2.8, 4.2], "r²SCAN+rVV10": [-1.0, 1.3, 3.0], "optB88-vdW": [1.4, 3.4, 4.7], "RPBE": [0.8, 2.8, 4.2], "range": [2.4, 2.1, 1.7], "range_without_RPBE": [2.4, 2.1, 1.7]}}}, "in_rev-vdW-DF2": {"apart": {"CHCHCHCHCCHC*": "C to 3 Ru; C to 1 Ru (×3); C to 2 Ru (×3)", "O*": "O to 3 Ru", "CHCCHCHCCHC*": "C to 4 Ru (×2); C to 1 Ru (×3); C to 2 Ru; C to 3 Ru", "OH*": "O to 3 Ru"}, "along_the_path": {"before": {"eV_against_the_top_on_the_structures_mesh": -1.15, "parting_C9–H10_Å": 1.1, "forming_H10–O13_Å": 2.5, "bonded": "C to 4 Ru; C to 1 Ru (×4); C to 2 Ru (×2); O to 3 Ru"}, "top": {"eV_against_the_top_on_the_structures_mesh": 0.0, "parting_C9–H10_Å": 1.48, "forming_H10–O13_Å": 1.22, "bonded": "C to 4 Ru; C to 1 Ru (×3); C to 2 Ru (×3); O to 3 Ru"}, "after": {"eV_against_the_top_on_the_structures_mesh": -0.81, "parting_C9–H10_Å": 2.74, "forming_H10–O13_Å": 0.98, "bonded": "C to 4 Ru; C to 1 Ru (×3); C to 2 Ru (×3); O to 2 Ru"}}, "at_the_top": {"bonds_to_the_slab_Å": {"C1–Ru(s)": [2.07, 2.12, 2.2, 2.26], "C2–Ru(s)": [2.24], "C4–Ru(s)": [2.11, 2.2], "C5–Ru(s)": [2.29], "C7–Ru(s)": [2.18], "C9–Ru(s)": [2.23, 2.31], "C11–Ru(s)": [2.04, 2.13], "O13–Ru(s)": [2.08, 2.1, 2.21]}, "own_bonds_Å": {"C1–C2": 1.44, "C2–C4": 1.45, "C4–C5": 1.46, "C5–C7": 1.42, "C7–C9": 1.44, "C9–C11": 1.44, "H10–O13": 1.22}, "bader_charge_e": -2.02, "bader_charges_e": {"C1": -0.56, "C2": -0.07, "C4": -0.25, "C5": -0.1, "C7": -0.08, "C9": -0.34, "C11": -0.3, "O13": -0.95}, "work_function_eV": {"clean": 5.2, "with_it": 4.55}, "d_band_centre_of_the_bonded_atoms_when_clean_eV": -1.38, "largest_move_of_a_slab_atom_Å": 0.23, "wavenumbers_cm-1": "1568i 175 197 240 281 285 296 334 344 370 400 426 457 468 477 520 580 585 665 747 800 845 878 931 1006 1038 1061 1105 1140 1168 1243 1287 1295 1363 1383 2961 2967 3017 3064", "structure_Å": "C1 0.00 0.00 0.90; C2 0.71 -0.83 1.83; H3 0.16 -1.43 2.57; C4 2.13 -1.10 1.64; C5 2.62 -2.34 2.23; H6 1.89 -2.97 2.75; C7 3.97 -2.78 2.25; H8 4.22 -3.73 2.73; C9 4.98 -2.01 1.56; H10 6.35 -2.54 1.74; C11 5.00 -0.57 1.46; H12 5.09 0.03 2.38; O13 7.49 -2.83 1.42; Ru(s) 1.14 1.28 -0.25; Ru(s) 1.13 -1.48 -0.28; Ru(s) -1.49 1.24 0.05; Ru(s) 8.28 -1.48 0.05; Ru(s) 3.33 -0.10 0.22; Ru(s) 3.39 -2.91 0.15; Ru(s) 6.02 -2.83 -0.23; Ru(s) 5.94 -0.07 -0.28; Ru(s) 8.23 -4.22 0.03"}}, "run_times": ["a search for a fragment's poses with the learned potential PET-MAD (68 atoms): 638 s on 16 vCPUs (Intel Xeon).", "a search for a step's saddles with the learned potential PET-MAD (69 atoms): 446 s on 16 vCPUs (Intel Xeon).", "rev-vdW-DF2 search for a saddle and its ends in our DFT code, with the learned potential PET-MAD choosing the steps, 2 runs (69 atoms): 369 to 804 s each on 16 vCPUs (Intel Xeon).", "rev-vdW-DF2 relaxation of a slab in our DFT code (56 atoms): 27 s on 16 vCPUs (AMD EPYC).", "rev-vdW-DF2 single point on a slab in our DFT code, with a search for lower electronic states, 3 runs (56 to 69 atoms): 19 to 261 s each on 16 vCPUs (AMD EPYC).", "r²SCAN+rVV10 single point on a slab in our DFT code, with a search for lower electronic states, 2 runs (56 to 69 atoms): 134 to 474 s each on 16 vCPUs (AMD EPYC, Intel Xeon).", "optB88-vdW single point on a slab in our DFT code, with a search for lower electronic states, 2 runs (56 to 69 atoms): 45 to 177 s each on 16 vCPUs (AMD EPYC, Intel Xeon).", "RPBE single point on a slab in our DFT code, with a search for lower electronic states, 2 runs (56 to 69 atoms): 53 to 65 s each on 16 vCPUs (Intel Xeon).", "searches for saddles and their ends with a learned potential, and not DFT (69 atoms): 12 s on one shared H100.", "rev-vdW-DF2 force constants of an adsorbate by finite differences in our DFT code, 3 runs (69 atoms): 268 to 630 s each on 16 vCPUs (AMD EPYC)."]}